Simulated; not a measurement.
{"formula": "MoFe14Al", "space_group": "Cmmm", "property": "Bader charges", "method": {"name": "r²SCAN, with Bader's analysis of the density", "program": "our DFT code", "known_error": "In our tests on over 100 crystals, our DFT code's and VASP's mean charges of an element differed by 0.01 e in the median, and by about 0.3 e at most, in perchlorates, where our DFT code's match a calculation with all the electrons."}, "notes": ["Sites are numbered by element in the order of the structure's list, and are given only where an element's atoms differ by 0.05 e or more.", "A Bader charge is not an oxidation state: in a salt it's usually smaller, and in an alloy it also counts how the atoms share the space.", "Our own script averages the atoms' charges, and gives any maximum of the density on a bond between two like atoms of a non-metal or metalloid to those atoms.", "Electrons between the atoms, as in an electride, count as an atom's unless the density has a maximum there.", "The remaining notes are on the crystal's structure and ground state.", "r²SCAN puts the magnetic metals Cr, Fe and Co too low in energy beside many of their compounds, so one that has been made can seem unstable, most of all where that element is among its competing phases.", "r²SCAN can give a metal moments that are too large, or that the real one lacks, and can choose the wrong order."], "values": {"mean_charges_e": {"Mo": 0.15, "Fe": -0.11, "Al": 1.36}, "charges_of_unlike_sites_e": {"Fe1": 0.0, "Fe2": -0.01, "Fe3": -0.47, "Fe4": 0.03, "Fe5": 0.0, "Fe6": -0.15}, "mean_basin_volumes_Å3": {"Mo": 14.8, "Fe": 12.2, "Al": 7.7}}, "structure": {"cell": {"a": 5.851, "b": 8.116, "c": 8.123}, "sites": [["Mo", "2a", 0, 0, 0], ["Fe", "2c", 0.5, 0, 0.5], ["Fe", "2d", 0, 0, 0.5], ["Fe", "4e", 0.25, 0.25, 0], ["Fe", "4f", 0.25, 0.25, 0.5], ["Fe", "8n", 0, 0.2535, 0.2496], ["Fe", "8o", 0.2474, 0, 0.2573], ["Al", "2b", 0.5, 0, 0]], "relaxed_in": "r²SCAN", "starting_structure": "a calculated one from the Alexandria database"}, "ground_state": {"method": "r²SCAN", "program": "our DFT code", "energy_above_hull_meV_per_atom": 51, "magnetic_order": "ferrimagnetic"}, "run_times": {"this_property": ["Our DFT code, r²SCAN single point with Bader charges (16 atoms, 1,024 k-points, spin-polarised): 1.8 min on 16 vCPUs (AMD EPYC)."]}}